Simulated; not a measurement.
{"title": "Infrared bands before and after a step. Inhibitor's displacement, on α-cristobalite SiO₂(101) with 4.9 single silanols per nm²: first SiMe₃(NMe₂) binds at O–H and loses NMe₂ as HNMe₂; and in this step SiCl₄ displaces the grafted silyl group, which leaves with Cl", "sort": "inhibitor's displacement", "process": "Steps of this sort occur in area-selective deposition. These molecules and this surface are one of many combinations that were calculated for comparison, and need not be a working process.", "equation": "O–SiMe₃* + SiCl₄ → O–SiCl₃* + SiMe₃Cl", "notation": "A star marks what is bound to the surface. The atoms before a grafted atom count the surface's hydrogens that its ligands have taken, and it may be bonded to more. Me is methyl and NMe₂ is dimethylamido.", "surface": "α-cristobalite SiO₂(101) with 4.9 single silanols per nm², carrying the product of O–H* + SiMe₃(NMe₂) → O–SiMe₃* + HNMe₂. Its Si atom is bonded to one O of the face's own", "molecules": ["SiMe₃(NMe₂), (dimethylamino)trimethylsilane (DMATMS)", "SiCl₄, silicon tetrachloride"], "series": [{"series": "on α-cristobalite SiO₂(101) with 4.9 single silanols per nm²: first SiMe₃(NMe₂) binds at O–H and loses NMe₂ as HNMe₂; and in this step MCl₄ displaces the grafted silyl group, which leaves with Cl", "what_changes": "the central atom M", "here": "Si"}, {"series": "on α-cristobalite SiO₂(101) with 4.9 single silanols per nm²: first SiMe₃(NMe₂) binds at O–H and loses NMe₂ as HNMe₂; and in this step a precursor of Si displaces the grafted silyl group, which leaves with Cl", "what_changes": "the rest of the precursor", "here": "SiCl₄"}], "method": {"structures": "The slab was cut from the bulk crystal, with two sheets of tetrahedra. Its lowest layers are held at the bulk's places, and their cut bonds are capped with H. Its top was annealed with the learned potential PET-MAD-S 1.6, and r²SCAN+rVV10 then chose among several forms. The cell has r²SCAN+rVV10's own lattice constants. A learned potential (or in a few steps a rule) proposed the step's product, and r²SCAN+rVV10 in our DFT code relaxed it and the surface before the step. Lower forms may exist. The periodic cell is 12.86 by 12.86 Å at 99°, with about 10 Å of vacuum along z. For this record each method relaxed all but the 40 held atoms again, in that same cell, by our quasi-Newton optimiser on VASP's forces, to 0.015 eV/Å unless a doubt says otherwise.", "dft": "Plane-wave PAW DFT in VASP 6.6.1, with a cutoff of 520 eV, the Γ point alone, Gaussian smearing of 0.01 eV, a dipole correction, and no spin unless a note says so. A value is r²SCAN+rVV10's unless it names another method.", "vibrations": "Each method's force constants are from central differences of its forces, at ±0.03 Å, or ±0.015 Å for an H on C, N, O, F or another H. Only the atoms whose positions are listed move: the added and the reacting groups, some other groups whose bond to H the step stretches, shortens or turns, and some of the atoms that hold them. The others are held in place, and atoms that a translation of the slab relates share their constants.", "bands": "A band gathers nearby modes with one assignment, and gives their summed intensity and their mean wavenumber, weighted by the intensities of r²SCAN+rVV10's modes. Another method's modes, and those with every moving H replaced by D, are matched by overlap, and left out where that is poor. Modes under 300 cm⁻¹ aren't given, nor the slab's own, nor most that are dark because like groups move out of phase. A band's coupling is the kinetic energy that the held neighbours would have as free masses, as a share of its own. It's stated from 4%, where the band is less sure, and the band is left out from 8%, or from 30% for a ligand's own motion. Some that are given still lie among the slab's own phonons, and would mix with them.", "assignments": "Our code makes the assignments, by each bond's share of the potential energy and the bends' kinetic energies. Shares are rough for bends, and for bonds in a ring or a bridge, so a name with a share under half is unsure too. “On” lists a group's bonded neighbours, and a dash says nothing of a bond's order. Symmetric and antisymmetric compare a bridge's bonds to like atoms, and otherwise the like bonds of the atom that is named first. A skeletal bend changes the directions of the named atom's bonds to heavy atoms. Its share is scaled down above 1100 cm⁻¹, where such motion is mostly recoil. A group is called hydrogen-bonded if its H points towards a C, N, O or F within 2.2 Å, and weakly so within 2.6 Å. Those limits are 2.3 and 2.9 Å for a heavier chalcogen or halogen, and 1.8 and 2.05 Å for a hydride. A force constant is the Cartesian one between the bond's two atoms, along the bond, and not a valence one.", "intensities": "An intensity is the usual double-harmonic one, per mole of cells, for only the named directions of the field. The normal one is from the slope of the whole cell's dipole, so it includes the slab's screening, and is that for a field in the vacuum. That slope is found from the forces in fields of ±0.1 V/Å in PBEsol, and otherwise from the displacements. The in-plane one sums both directions, from PBEsol's Born charges by perturbation theory, with no dipole correction. These are rough on so few k-points, and what their sum misses zero by is taken off the slab's own heavy atoms. ", "anharmonicity": "“With anharmonicity” is an estimate for stretches of H, which takes each bond as a Morse oscillator whose exponent is from DFT's forces at ±0.06 Å, with one exponent for all of a carbon's H. It's rough for hydrogen-bonded groups."}, "known_errors": ["Against 27 measured bands of groups on oxides and nitrides, mostly as powders or films, r²SCAN+rVV10's wavenumbers (with anharmonicity for stretches of H, and otherwise harmonic) are a median 1.5% off, or 27 cm⁻¹, with 11 too high. 25 are within 6%, and the worst is 9% off. Of 24 differences of 20 cm⁻¹ or more between like bands, 19 have the right sign, and their median error is 60%. 2 more measured bands couldn't be matched with a calculated one. 1 hadn't finished, and couldn't turn the verdict. That missed our marks, which were a median of 2.5%, nine in ten within 6%, four signs in five, and differences to 50%.", "Intensities weren't checked on surfaces. In 21 measured bands of 8 small gases, r²SCAN+rVV10's are a median 18% off, and lie between 0.7 and 1.6 times the measured ones, which are themselves unsure by 10 to 20%.", "On 10 structures, letting one more shell of atoms move moved the bands above 1200 cm⁻¹ by a median of under 0.1% (at most 0.9%), and moved or split the lower ones by a median 0.7% (at most 7.4%). The former's intensities of over 10 km/mol changed by a median of under 1% (at most 87%).", "On 10 structures, a cutoff of 800 eV with finer grids (or on a metal a finer k-mesh and semicore shells) moved the bands above 1200 cm⁻¹ by a median 0.4% (at most 0.9%), and moved or split the lower ones by a median 0.2% (at most 2.1%). The former's intensities of over 10 km/mol changed by a median 3% (at most 25%).", "Wavenumbers are unscaled, and are for this one structure at rest, with its periodic images moving in phase. Overtones, Fermi resonances, line widths, temperature, other conformers and sites, and coupling to groups that are held are all left out."], "before_the_step": {"moving_atoms": "Si₆C₃H₁₃O₅", "modes_given": "39 of 81", "bands": [{"assignment": "O–H stretch of OH on Si", "at": "O105", "modes": 1, "harmonic_per_cm": {"r²SCAN+rVV10": 3783, "rev-vdW-DF2": 3653, "PBEsol": 3651, "HSE06-D3(BJ)": 3856}, "with_anharmonicity_per_cm": 3594, "harmonic_with_D_per_cm": 2755, "bond_Å": {"r²SCAN+rVV10": 0.963, "rev-vdW-DF2": 0.974, "PBEsol": 0.975, "HSE06-D3(BJ)": 0.959}, "force_constant_eV_per_Å2": 48.9}, {"assignment": "O–H stretch of weakly hydrogen-bonded OH on Si", "at": "O104 O106", "modes": 2, "harmonic_per_cm": {"r²SCAN+rVV10": 3751, "rev-vdW-DF2": 3608, "PBEsol": 3574, "HSE06-D3(BJ)": 3824}, "range_per_cm": [3742, 3760], "with_anharmonicity_per_cm": 3556, "harmonic_with_D_per_cm": 2732, "bond_Å": {"r²SCAN+rVV10": 0.965, "rev-vdW-DF2": 0.977, "PBEsol": 0.98, "HSE06-D3(BJ)": 0.961}, "force_constant_eV_per_Å2": 48.6, "hydrogen_bond": "2.42 Å from H to O"}, {"assignment": "O–H stretch of weakly hydrogen-bonded OH on Si", "at": "O97", "modes": 1, "harmonic_per_cm": {"r²SCAN+rVV10": 3696, "rev-vdW-DF2": 3542, "PBEsol": 3506, "HSE06-D3(BJ)": 3795}, "with_anharmonicity_per_cm": 3499, "harmonic_with_D_per_cm": 2692, "bond_Å": {"r²SCAN+rVV10": 0.968, "rev-vdW-DF2": 0.981, "PBEsol": 0.984, "HSE06-D3(BJ)": 0.963}, "force_constant_eV_per_Å2": 47.1, "hydrogen_bond": "2.34 Å from H to O"}, {"assignment": "antisymmetric C–H stretch of CH₃ on Si", "at": "C113 C117 C121", "modes": 6, "harmonic_per_cm": {"r²SCAN+rVV10": 3094, "rev-vdW-DF2": 3010, "PBEsol": 3036, "HSE06-D3(BJ)": 3123}, "range_per_cm": [3089, 3098], "by_field_per_cm": {"normal": 3097, "in_plane": 3091}, "with_anharmonicity_per_cm": 2968, "harmonic_with_D_per_cm": 2288, "normal_intensity_km_per_mol": {"r²SCAN+rVV10": 17, "rev-vdW-DF2": 14, "PBEsol": 7.8, "HSE06-D3(BJ)": 12}, "in_plane_intensity_km_per_mol": {"PBEsol": 15}, "bond_Å": {"r²SCAN+rVV10": 1.095, "rev-vdW-DF2": 1.103, "PBEsol": 1.104, "HSE06-D3(BJ)": 1.094}, "force_constant_eV_per_Å2": 30.0}, {"assignment": "symmetric C–H stretch of CH₃ on Si", "at": "C113 C117 C121", "modes": 3, "harmonic_per_cm": {"r²SCAN+rVV10": 3008, "rev-vdW-DF2": 2931, "PBEsol": 2945, "HSE06-D3(BJ)": 3035}, "with_anharmonicity_per_cm": 2882, "harmonic_with_D_per_cm": 2162, "normal_intensity_km_per_mol": {"r²SCAN+rVV10": 2.1, "rev-vdW-DF2": 2.5, "PBEsol": 1.6, "HSE06-D3(BJ)": 2.3}, "in_plane_intensity_km_per_mol": {"PBEsol": 6.9}, "bond_Å": {"r²SCAN+rVV10": 1.095, "rev-vdW-DF2": 1.103, "PBEsol": 1.104, "HSE06-D3(BJ)": 1.094}, "force_constant_eV_per_Å2": 30.0}, {"assignment": "antisymmetric deformation of CH₃ on Si", "at": "C113 C117 C121", "modes": 6, "harmonic_per_cm": {"r²SCAN+rVV10": 1455, "rev-vdW-DF2": 1414, "PBEsol": 1388, "HSE06-D3(BJ)": 1457}, "range_per_cm": [1434, 1465], "by_field_per_cm": {"normal": 1460, "in_plane": 1448}, "harmonic_with_D_per_cm": 1049, "normal_intensity_km_per_mol": {"r²SCAN+rVV10": 9.4, "rev-vdW-DF2": 9.1, "PBEsol": 11, "HSE06-D3(BJ)": 10}, "in_plane_intensity_km_per_mol": {"PBEsol": 6.3}}, {"assignment": "umbrella of CH₃ on Si", "at": "C113 C117 C121", "modes": 3, "harmonic_per_cm": {"r²SCAN+rVV10": 1272, "rev-vdW-DF2": 1243, "PBEsol": 1216, "HSE06-D3(BJ)": 1278}, "range_per_cm": [1268, 1279], "harmonic_with_D_per_cm": 1013, "normal_intensity_km_per_mol": {"r²SCAN+rVV10": 19, "rev-vdW-DF2": 17, "PBEsol": 20, "HSE06-D3(BJ)": 21}, "in_plane_intensity_km_per_mol": {"PBEsol": 99}}, {"assignment": "antisymmetric Si–O stretch of O on two Si", "at": "O98", "modes": 1, "harmonic_per_cm": {"r²SCAN+rVV10": 1085, "rev-vdW-DF2": 1042, "PBEsol": 1056, "HSE06-D3(BJ)": 1108}, "harmonic_with_D_per_cm": 1085, "normal_intensity_km_per_mol": {"r²SCAN+rVV10": 350, "rev-vdW-DF2": 340, "PBEsol": 350, "HSE06-D3(BJ)": 370}, "in_plane_intensity_km_per_mol": {"PBEsol": 12}, "bond_Å": {"r²SCAN+rVV10": 1.626, "rev-vdW-DF2": 1.64, "PBEsol": 1.637, "HSE06-D3(BJ)": 1.62}, "force_constant_eV_per_Å2": 25.6}, {"assignment": "bend of OH on Si", "at": "O97 O104 O106", "share_percent": 45, "mixed_with": "Si–O stretch of OH on Si (34%); motion of the slab's own bonds (20%)", "modes": 2, "harmonic_per_cm": {"r²SCAN+rVV10": 976, "rev-vdW-DF2": 965, "PBEsol": 978, "HSE06-D3(BJ)": 978}, "range_per_cm": [964, 984], "normal_intensity_km_per_mol": {"r²SCAN+rVV10": 0.5, "rev-vdW-DF2": 14, "PBEsol": 11, "HSE06-D3(BJ)": 17}}, {"assignment": "Si–O stretch of OH on Si", "at": "O97 O104 O105 O106", "share_percent": 52, "mixed_with": "bend of OH on Si (26%); motion of the slab's own bonds (19%)", "modes": 5, "harmonic_per_cm": {"r²SCAN+rVV10": 920, "rev-vdW-DF2": 895, "PBEsol": 903, "HSE06-D3(BJ)": 924}, "range_per_cm": [894, 976], "harmonic_with_D_per_cm": 902, "bond_Å": {"r²SCAN+rVV10": 1.629, "rev-vdW-DF2": 1.644, "PBEsol": 1.64, "HSE06-D3(BJ)": 1.625}, "force_constant_eV_per_Å2": 26.4}, {"assignment": "bend of OH on Si", "at": "O104", "share_percent": 39, "mixed_with": "Si–O stretch of OH on Si (36%); motion of the slab's own bonds (16%)", "modes": 1, "harmonic_per_cm": {"r²SCAN+rVV10": 885, "rev-vdW-DF2": 866, "PBEsol": 874, "HSE06-D3(BJ)": 889}, "normal_intensity_km_per_mol": {"r²SCAN+rVV10": 0.4, "rev-vdW-DF2": 0.5, "PBEsol": 6.7, "HSE06-D3(BJ)": 0.7}, "in_plane_intensity_km_per_mol": {"PBEsol": 44}}, {"assignment": "rock of CH₃ on Si", "at": "C113 C117 C121", "share_percent": 68, "modes": 3, "harmonic_per_cm": {"r²SCAN+rVV10": 856, "rev-vdW-DF2": 839, "PBEsol": 830, "HSE06-D3(BJ)": 862}, "range_per_cm": [852, 875], "by_field_per_cm": {"normal": 875, "in_plane": 855}, "normal_intensity_km_per_mol": {"r²SCAN+rVV10": 25, "rev-vdW-DF2": 24, "PBEsol": 40, "HSE06-D3(BJ)": 20}}, {"assignment": "rock of CH₃ on Si", "at": "C113 C117 C121", "share_percent": 58, "mixed_with": "antisymmetric Si–C stretch of CH₃ on Si (27%)", "modes": 2, "harmonic_per_cm": {"r²SCAN+rVV10": 763, "rev-vdW-DF2": 748, "PBEsol": 740, "HSE06-D3(BJ)": 769}, "range_per_cm": [758, 768], "harmonic_with_D_per_cm": 622, "normal_intensity_km_per_mol": {"r²SCAN+rVV10": 0.2, "rev-vdW-DF2": 0.3, "PBEsol": 0.2, "HSE06-D3(BJ)": 0.1}, "in_plane_intensity_km_per_mol": {"PBEsol": 86}}, {"assignment": "rock of CH₃ on Si", "at": "C113 C117 C121", "share_percent": 64, "mixed_with": "antisymmetric Si–C stretch of CH₃ on Si (22%)", "coupling_percent": 7, "modes": 2, "harmonic_per_cm": {"r²SCAN+rVV10": 666, "rev-vdW-DF2": 659, "PBEsol": 641, "HSE06-D3(BJ)": 674}, "range_per_cm": [665, 694], "harmonic_with_D_per_cm": 502, "normal_intensity_km_per_mol": {"r²SCAN+rVV10": 0.1, "rev-vdW-DF2": 0.4, "PBEsol": 0.1, "HSE06-D3(BJ)": 0.4}, "in_plane_intensity_km_per_mol": {"PBEsol": 33}}, {"assignment": "symmetric Si–C stretch of CH₃ on Si", "at": "C113 C117 C121", "share_percent": 72, "mixed_with": "symmetric Si–O stretch of O on two Si (16%)", "coupling_percent": 10, "modes": 1, "harmonic_per_cm": {"r²SCAN+rVV10": 600, "rev-vdW-DF2": 579, "PBEsol": 586, "HSE06-D3(BJ)": 604}, "harmonic_with_D_per_cm": 545, "in_plane_intensity_km_per_mol": {"PBEsol": 1.7}, "bond_Å": {"r²SCAN+rVV10": 1.86, "rev-vdW-DF2": 1.871, "PBEsol": 1.864, "HSE06-D3(BJ)": 1.861}, "force_constant_eV_per_Å2": 15.3}], "strongest_left_out_for_their_coupling": ["torsion of OH on Si", "antisymmetric Si–C stretch of CH₃ on Si"], "agreement": "rev-vdW-DF2's wavenumbers lie a mean 2.7% below r²SCAN+rVV10's, and it agrees on the order of 22 of 22 pairs of bands 20 to 200 cm⁻¹ apart. PBEsol's wavenumbers lie a mean 2.9% below r²SCAN+rVV10's, and it agrees on the order of 22 of 22 pairs of bands 20 to 200 cm⁻¹ apart. HSE06-D3(BJ)'s wavenumbers lie a mean 1.0% above r²SCAN+rVV10's, and it agrees on the order of 22 of 22 pairs of bands 20 to 200 cm⁻¹ apart.", "positions_Å": "Si73 4.94 7.49 11.12; Si74 1.16 10.62 11.11; Si81 5.05 12.25 11.53; Si82 1.31 15.45 11.51; Si83 8.73 9.06 11.49; O97 5.14 8.20 12.58; O98 1.26 11.29 12.57; H101 6.05 8.19 12.92; O104 4.90 11.53 12.97; O105 0.97 14.76 12.94; O106 8.39 8.31 12.90; H108 4.86 10.57 12.97; H109 1.53 14.02 13.22; H110 8.67 7.39 12.99; Si112 1.07 10.85 14.17; C113 1.94 12.16 15.15; H114 2.95 12.33 14.76; H115 1.40 13.11 15.16; H116 2.05 11.86 16.20; C117 -0.76 10.81 14.53; H118 -0.95 10.60 15.59; H119 -1.26 10.04 13.94; H120 -1.23 11.77 14.29; C121 1.83 9.18 14.43; H122 1.31 8.40 13.87; H123 1.79 8.90 15.49; H124 2.88 9.15 14.13"}, "after_the_step": {"moving_atoms": "Si₆H₄O₅Cl₃", "modes_given": "16 of 54", "bands": [{"assignment": "O–H stretch of OH on Si", "at": "O97", "modes": 1, "harmonic_per_cm": {"r²SCAN+rVV10": 3838, "rev-vdW-DF2": 3712, "PBEsol": 3745, "HSE06-D3(BJ)": 3895}, "with_anharmonicity_per_cm": 3652, "harmonic_with_D_per_cm": 2795, "bond_Å": {"r²SCAN+rVV10": 0.96, "rev-vdW-DF2": 0.971, "PBEsol": 0.97, "HSE06-D3(BJ)": 0.957}, "force_constant_eV_per_Å2": 50.4}, {"assignment": "O–H stretch of weakly hydrogen-bonded OH on Si", "at": "O104 O105 O106", "modes": 3, "harmonic_per_cm": {"r²SCAN+rVV10": 3760, "rev-vdW-DF2": 3620, "PBEsol": 3570, "HSE06-D3(BJ)": 3835}, "range_per_cm": [3749, 3772], "by_field_per_cm": {"normal": 3750, "in_plane": 3761}, "with_anharmonicity_per_cm": 3565, "harmonic_with_D_per_cm": 2739, "bond_Å": {"r²SCAN+rVV10": 0.964, "rev-vdW-DF2": 0.975, "PBEsol": 0.979, "HSE06-D3(BJ)": 0.96}, "force_constant_eV_per_Å2": 48.8, "hydrogen_bond": "2.44 Å from H to Cl or O"}, {"assignment": "antisymmetric Si–O stretch of O on two Si", "at": "O98", "modes": 1, "harmonic_per_cm": {"r²SCAN+rVV10": 1137, "rev-vdW-DF2": 1093, "PBEsol": 1122, "HSE06-D3(BJ)": 1153}, "harmonic_with_D_per_cm": 1137, "bond_Å": {"r²SCAN+rVV10": 1.612, "rev-vdW-DF2": 1.626, "PBEsol": 1.62, "HSE06-D3(BJ)": 1.607}, "force_constant_eV_per_Å2": 27.6}, {"assignment": "Si–O stretch of OH on Si", "at": "O104 O106", "share_percent": 65, "mixed_with": "motion of the slab's own bonds (22%)", "modes": 2, "harmonic_per_cm": {"r²SCAN+rVV10": 986, "rev-vdW-DF2": 961, "PBEsol": 973, "HSE06-D3(BJ)": 991}, "harmonic_with_D_per_cm": 960, "bond_Å": {"r²SCAN+rVV10": 1.616, "rev-vdW-DF2": 1.629, "PBEsol": 1.625, "HSE06-D3(BJ)": 1.614}, "force_constant_eV_per_Å2": 28.7}, {"assignment": "Si–O stretch of OH on Si", "at": "O97 O105", "share_percent": 73, "mixed_with": "motion of the slab's own bonds (19%)", "modes": 2, "harmonic_per_cm": {"r²SCAN+rVV10": 945, "rev-vdW-DF2": 915, "PBEsol": 924, "HSE06-D3(BJ)": 957}, "range_per_cm": [932, 951], "harmonic_with_D_per_cm": 922, "bond_Å": {"r²SCAN+rVV10": 1.629, "rev-vdW-DF2": 1.643, "PBEsol": 1.638, "HSE06-D3(BJ)": 1.624}, "force_constant_eV_per_Å2": 26.5}, {"assignment": "bend of OH on Si", "at": "O97 O104 O105 O106", "share_percent": 60, "mixed_with": "Si–O stretch of OH on Si (23%); motion of the slab's own bonds (16%)", "modes": 4, "harmonic_per_cm": {"r²SCAN+rVV10": 884, "rev-vdW-DF2": 864, "PBEsol": 871, "HSE06-D3(BJ)": 888}, "range_per_cm": [863, 914], "by_field_per_cm": {"normal": 906, "in_plane": 872}}, {"assignment": "antisymmetric Si–Cl stretch of Cl on Si", "at": "Cl127 Cl128 Cl129", "modes": 2, "harmonic_per_cm": {"r²SCAN+rVV10": 610, "rev-vdW-DF2": 588, "PBEsol": 599, "HSE06-D3(BJ)": 616}, "range_per_cm": [606, 614], "harmonic_with_D_per_cm": 600, "normal_intensity_km_per_mol": {"r²SCAN+rVV10": 0.4, "rev-vdW-DF2": 0.2, "PBEsol": 0.6, "HSE06-D3(BJ)": 0.3}, "bond_Å": {"r²SCAN+rVV10": 2.025, "rev-vdW-DF2": 2.04, "PBEsol": 2.031, "HSE06-D3(BJ)": 2.022}, "force_constant_eV_per_Å2": 15.8}, {"assignment": "symmetric Si–Cl stretch of Cl on Si", "at": "Cl127 Cl128 Cl129", "share_percent": 77, "coupling_percent": 22, "modes": 1, "harmonic_per_cm": {"r²SCAN+rVV10": 456, "rev-vdW-DF2": 436, "PBEsol": 441, "HSE06-D3(BJ)": 460}, "harmonic_with_D_per_cm": 455, "in_plane_intensity_km_per_mol": {"PBEsol": 1.4}, "bond_Å": {"r²SCAN+rVV10": 2.025, "rev-vdW-DF2": 2.04, "PBEsol": 2.032, "HSE06-D3(BJ)": 2.022}, "force_constant_eV_per_Å2": 15.7}], "strongest_left_out_for_their_coupling": ["torsion of OH on Si", "symmetric Si–O stretch of O on two Si", "skeletal bend at Si on three Cl and O"], "agreement": "rev-vdW-DF2's wavenumbers lie a mean 3.4% below r²SCAN+rVV10's, and it agrees on the order of 7 of 7 pairs of bands 20 to 200 cm⁻¹ apart. PBEsol's wavenumbers lie a mean 2.4% below r²SCAN+rVV10's, and it agrees on the order of 7 of 7 pairs of bands 20 to 200 cm⁻¹ apart. HSE06-D3(BJ)'s wavenumbers lie a mean 1.1% above r²SCAN+rVV10's, and it agrees on the order of 7 of 7 pairs of bands 20 to 200 cm⁻¹ apart.", "positions_Å": "Si73 4.91 7.45 11.10; Si74 1.21 10.56 11.06; Si81 5.09 12.23 11.54; Si82 1.32 15.43 11.53; Si83 8.80 9.04 11.54; O97 5.01 8.22 12.54; O98 1.35 11.23 12.54; H101 4.82 7.73 13.34; O104 4.88 11.52 12.98; O105 0.94 14.80 12.99; O106 8.66 8.34 12.99; H108 5.07 10.57 13.03; H109 1.57 14.24 13.45; H110 8.54 7.38 13.00; Si125 1.14 11.00 14.11; Cl127 1.88 9.21 14.69; Cl128 2.13 12.48 15.10; Cl129 -0.83 11.10 14.55"}, "difference_spectrum": {"about": "r²SCAN+rVV10's harmonic spectrum of the moving groups alone, after the step less before, for a field along the normal, with Gaussian lines 20 cm⁻¹ wide at half height. These are its largest peaks above 1040 cm⁻¹ that come from the bands given, each as the km/mol of one line of the same height. A band that only shifts makes a loss beside a gain, though one of the two can be too low or too weak to be listed. Gases aren't included. Nor are any groups that were held, whose intensities can change by as much or more, as an adsorbate screens or turns them.", "peaks": [{"per_cm": 3838, "mostly": "O–H stretch of OH on Si"}, {"per_cm": 3783, "mostly": "O–H stretch of OH on Si"}, {"per_cm": 3749, "mostly": "O–H stretch of weakly hydrogen-bonded OH on Si"}, {"per_cm": 3696, "mostly": "O–H stretch of weakly hydrogen-bonded OH on Si"}, {"per_cm": 3097, "loss": 16, "mostly": "antisymmetric C–H stretch of CH₃ on Si"}, {"per_cm": 3010, "mostly": "symmetric C–H stretch of CH₃ on Si"}, {"per_cm": 1464, "loss": 7.2, "mostly": "antisymmetric deformation of CH₃ on Si"}, {"per_cm": 1275, "mostly": "umbrella of CH₃ on Si"}, {"per_cm": 1137, "mostly": "antisymmetric Si–O stretch of O on two Si"}, {"per_cm": 1085, "loss": 350, "mostly": "antisymmetric Si–O stretch of O on two Si"}], "held_groups": "By PBEsol's forces in fields of ±0.1 V/Å, and with each bond as a local mode, the held bonds' stretches' summed normal intensity goes from 24 to 30 km/mol for 3 O–H."}, "run_times": ["r²SCAN+rVV10 relaxation in VASP, after a rough warm-up in PBEsol, 2 runs (115 to 124 atoms): 854 to 1,143 s each on 32 vCPUs (AMD EPYC).", "r²SCAN+rVV10 force constants and dipole derivatives by finite differences in VASP, after a rough warm-up in PBEsol, 23 runs (115 to 124 atoms): 944 to 6,281 s each on 32 vCPUs (AMD EPYC, Intel Xeon).", "rev-vdW-DF2 relaxation in VASP, after a rough warm-up in PBEsol, 2 runs (115 to 124 atoms): 1,351 to 1,620 s each on 16 vCPUs (AMD EPYC).", "rev-vdW-DF2 force constants and dipole derivatives by finite differences in VASP, after a rough warm-up in PBEsol, 20 runs (115 to 124 atoms): 882 to 6,136 s each on 16 vCPUs (AMD EPYC, Intel Xeon).", "PBEsol relaxation in VASP, after a rough warm-up in PBEsol, 2 runs (115 to 124 atoms): 1,134 to 1,532 s each on 16 vCPUs (AMD EPYC).", "PBEsol force constants and dipole derivatives by finite differences in VASP, after a rough warm-up in PBEsol, 20 runs (115 to 124 atoms): 412 to 2,997 s each on 16 vCPUs (AMD EPYC, Intel Xeon).", "PBEsol Born charges by perturbation theory in VASP, after a rough warm-up in PBEsol, 2 runs (115 to 124 atoms): 3,126 to 5,658 s each on 16 vCPUs (AMD EPYC, Intel Xeon).", "PBEsol forces in two fields along the normal in VASP, after a rough warm-up in PBEsol, 2 runs (115 to 124 atoms): 370 to 406 s each on 16 vCPUs (AMD EPYC).", "HSE06-D3(BJ) relaxation in VASP, after a rough warm-up in PBEsol, 2 runs (115 to 124 atoms): 6,918 to 7,557 s each on 32 vCPUs (AMD EPYC).", "HSE06-D3(BJ) force constants and dipole derivatives by finite differences in VASP, after a rough warm-up in PBEsol, 28 runs (115 to 124 atoms): 3,379 to 12,466 s each on 32 vCPUs (AMD EPYC, Intel Xeon)."]}